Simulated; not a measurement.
{"formula": "Sc3PdAl12", "space_group": "P4/mmm", "property": "electric field gradients and quadrupole couplings", "method": {"name": "r²SCAN", "program": "our DFT code", "known_error": "In our tests on 74 crystals, 83 quadrupole couplings of various elements lay typically 10% from the measured ones, and within 25% four times in five, though small ones can be far off."}, "notes": ["The gradients are for atoms at rest. Vzz is the tensor's principal value of largest size. A coupling is the size of eQVzz/h, for the isotope's tabulated quadrupole moment Q (Stone, IAEA, INDC(NDS)-0833, 2021). A site's number counts its element's sites in the structure's order.", "The gradient at Pd is what is left of large parts that cancel. In our repeats of gradients over 0.3 × 10²¹ V/m² that passed our other checks, our DFT code's and VASP's sizes differed by over a quarter at 3 of 36 sites of Pd and 12 of 55 of Pt."], "caution": "Some of these results are doubtful; see the notes after them.", "structure": {"cell": {"a": 4.053, "c": 16.152}, "sites": [["Sc", "1a", 0, 0, 0], ["Sc", "2g", 0, 0, 0.2538], ["Pd", "1b", 0, 0, 0.5], ["Al", "1c", 0.5, 0.5, 0], ["Al", "1d", 0.5, 0.5, 0.5], ["Al", "2h", 0.5, 0.5, 0.2556], ["Al", "4i", 0, 0.5, 0.1273], ["Al", "4i", 0, 0.5, 0.3849]], "relaxed_in": "r²SCAN", "starting_structure": "a calculated one from the Alexandria database"}, "values": {"sites": {"Sc1": {"Vzz_1e21_V_per_m2": -0.12, "asymmetry": 0.0, "isotope": "45Sc", "quadrupole_coupling_size_MHz": 0.651, "highest_NQR_line_MHz": 0.139}, "Sc2": {"Vzz_1e21_V_per_m2": 0.15, "asymmetry": 0.0, "isotope": "45Sc", "quadrupole_coupling_size_MHz": 0.818, "highest_NQR_line_MHz": 0.175}, "Pd": {"Vzz_1e21_V_per_m2": 2.37, "asymmetry": 0.0, "isotope": "105Pd", "quadrupole_coupling_size_MHz": 37.9, "highest_NQR_line_MHz": 11.4}, "Al1": {"Vzz_1e21_V_per_m2": 1.97, "asymmetry": 0.0, "Vzz_axis": "along c", "isotope": "27Al", "quadrupole_coupling_size_MHz": 6.97, "highest_NQR_line_MHz": 2.09}, "Al2": {"Vzz_1e21_V_per_m2": -2.17, "asymmetry": 0.0, "Vzz_axis": "along c", "isotope": "27Al", "quadrupole_coupling_size_MHz": 7.7, "highest_NQR_line_MHz": 2.31}, "Al3": {"Vzz_1e21_V_per_m2": 2.1, "asymmetry": 0.0, "Vzz_axis": "along c", "isotope": "27Al", "quadrupole_coupling_size_MHz": 7.43, "highest_NQR_line_MHz": 2.23}, "Al4": {"Vzz_1e21_V_per_m2": 1.86, "asymmetry": 0.24, "Vzz_axis": "at right angles to c", "isotope": "27Al", "quadrupole_coupling_size_MHz": 6.59, "highest_NQR_line_MHz": 1.96}, "Al5": {"Vzz_1e21_V_per_m2": 0.61, "asymmetry": 0.28, "Vzz_axis": "at right angles to c", "isotope": "27Al", "quadrupole_coupling_size_MHz": 2.17, "highest_NQR_line_MHz": 0.641}}}, "ground_state": {"method": "r²SCAN", "program": "our DFT code", "energy_above_hull_meV_per_atom": 50, "magnetic_order": "none"}, "notes_on_the_results": {"notes": ["By Löwdin's projections, Al1's p orbital along the axis of Vzz holds 0.64 electrons, and the two across it 0.79 each on average; Al2's p orbital along the axis of Vzz holds 0.81 electrons, and the two across it 0.74 each on average; Al3's p orbital along the axis of Vzz holds 0.63 electrons, and the two across it 0.79 each on average. These counts move charge from anions to cations, so they compare only between sites with like neighbours, and to about 0.03 electron. In our tests an imbalance of under 0.2 electron followed the gradient poorly.", "At Sc1, Sc2 and Pd, a coarser mesh of k-points may change the gradient by up to a quarter, or by 0.04 × 10²¹ V/m² where it is small."]}, "run_times": {"this_property": ["Our DFT code, r²SCAN single point with electric field gradients (16 atoms, 726 k-points): 8 s on 16 vCPUs (AMD EPYC).", "Our DFT code, r²SCAN single point with electric field gradients (16 atoms, 324 k-points): 14 s on 4 vCPUs (AMD EPYC).", "Our DFT code, r²SCAN single point (16 atoms, 768 k-points): 12 s on 16 vCPUs (AMD EPYC).", "Together these used 6.3 vCPU-minutes."]}}